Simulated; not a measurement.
{"formula": "MgIn3Ga3", "space_group": "R-3", "property": "electric field gradients and quadrupole couplings", "method": {"name": "r²SCAN", "program": "dft", "known_error": "In our tests on 74 crystals, 83 quadrupole couplings of various elements lay typically 10% from the measured ones, and within 25% four times in five, though small ones can be far off."}, "notes": ["The gradients are for atoms at rest. Vzz is the tensor's principal value of largest size. A coupling is the size of eQVzz/h, for the isotope's tabulated quadrupole moment Q (Stone, IAEA, INDC(NDS)-0833, 2021).", "Spin–orbit coupling is left out, which can move the gradients at and beside In. In our tests it moved some heavy elements' by next to nothing, and Bi's in Bi₂Se₃ by over half."], "caution": "Some of these results are doubtful; see the notes after them.", "structure": {"cell": {"a": 8.297, "c": 15.273}, "sites": [["Mg", "6c", 0, 0, 0.2435], ["In", "18f", 0.0362, 0.2412, 0.4139], ["Ga", "18f", 0.0541, 0.2255, 0.9162]], "relaxed_in": "r²SCAN", "starting_structure": "a calculated one from the Alexandria database"}, "values": {"sites": {"Mg": {"Vzz_1e21_V_per_m2": -0.24, "asymmetry": 0.0, "isotope": "25Mg", "quadrupole_coupling_size_MHz": 1.15, "highest_NQR_line_MHz": 0.345}, "In": {"Vzz_1e21_V_per_m2": -2.19, "asymmetry": 0.97, "isotope": "115In", "quadrupole_coupling_size_MHz": 41.0, "highest_NQR_line_MHz": 6.28}, "Ga": {"Vzz_1e21_V_per_m2": -2.04, "asymmetry": 0.73, "Vzz_axis": "at 26° to its shortest bond (to Ga)", "isotope": "69Ga", "quadrupole_coupling_size_MHz": 8.43, "highest_NQR_line_MHz": 4.57}}}, "ground_state": {"method": "r²SCAN", "program": "dft", "energy_above_hull_meV_per_atom": 107, "magnetic_order": "none"}, "notes_on_the_results": {"notes": ["At Ga, a coarser mesh of k-points changes the gradient by 7%.", "By Löwdin's projections, Ga's p orbital along the axis of Vzz holds 0.72 electrons, and the two across it 0.61 each on average. These counts move charge from anions to cations, so they compare only between sites with like neighbours, and to about 0.03 electron. In our tests an imbalance of under 0.2 electron followed the gradient poorly.", "At Mg and In, a coarser mesh of k-points may change the gradient by up to a quarter, or by 0.04 × 10²¹ V/m² where it is small.", "Where the asymmetry is near 1, Vzz's sign and axis say little."]}, "run_times": {"this_property": ["r²SCAN single point with electric field gradients, 2 runs (14 atoms): 6 s (7×7×7 k-mesh) and 11 s (640 k-points) on 16 vCPUs (AMD EPYC).", "r²SCAN single point (14 atoms, 7×7×7 k-mesh): 16 s on 16 vCPUs (AMD EPYC).", "Together these used 8.8 vCPU-minutes."]}}